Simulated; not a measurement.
{"material": "amorphous La₀.₆Y₀.₄O₁.₅ on GaN", "family": "amorphous insulators on GaN and silicon carbide", "design": {"channel": "GaN", "host": "La", "guest": "Y", "share": 0.4, "nitrogen": 0}, "what": "one periodic stack of amorphous La₀.₆Y₀.₄O₁.₅ and GaN(0001), with two interfaces", "formula": "Ga120La24Y16H18N120O69", "method": "Quenched from the melt with the learned potential PET-MAD, and partly relaxed in r²SCAN with the channel's inner planes held. The barriers use this stack's line-up, HSE06 edges for the channel, and dielectric-dependent PBE0 edges for the vibrating glass. The channel is two mirrored halves, whose backs are capped with hydrogen and face each other across a gap.", "check_against_measurements": {"summary": "Barriers for holes were compared with 18 photoemission values from three groups, mostly of simple oxides on GaN. A change of insulator within one group's values was 0.63 eV off, against 1.03 eV for predicting no change, but among the metal oxides alone it was hardly better than predicting no change. Barriers for electrons failed the same check (1.6 eV off, no better than no change), and oxynitrides, the interface's own dipole and the other properties are unchecked.", "properties": {"barrier for holes": {"bar": "missed, with an error in a change of 0.63 eV, where 0.5 was allowed and predicting no change gives 1.03", "least_change_taken_as_resolved": "0.65 eV"}}, "failed": {"barrier for electrons": "an error in a change of 1.63 eV, against a bar of 0.50 and 1.60 for predicting no change"}}, "known_limit": "Against 12 measured cases on GaN and SiC, ten of this method's conduction edges were within about 0.8 eV, as often high as low. MgO's was about 3 eV too low, and that of an oxide of Al and Ti 1.5 eV too high. So a change in the barrier for electrons between insulators was no better than predicting none.", "caveats": ["By our own rule, a cell is partly crystallised if its cations' strongest Bragg peak is over half a perfect crystal's. Glassy ones have 0.15 to 0.4 of it, and some lie between.", "The hybrid's gaps of these glasses can miss those of real films by about 2 eV either way. Silica's is 9.9 eV against a measured 8.9 (Afanas'ev and Stesmans, 2000), and MgO's barriers on GaN are 2.3 eV for holes and 0.1 for electrons, against a measured 1.2 and 2.8 (Supardan and colleagues, 2019)."], "against_photoemission": "This very pair wasn't compared. In the check's La₂O₃ on GaN, the barrier for holes is 0.97 eV below one group's measured value. This design may miss by another amount.", "quench_ps": 13.8, "partly_crystallised": false, "strongest_bragg_peak_of_the_cations": 0.362, "barriers_ev": {"electrons": 2.054, "holes": 0.09}, "r2scan_gap_at_one_k_point_ev": 1.773, "largest_force_left_ev_angstrom": 0.1, "structure_from_learned_potential": {"lattice_angstrom": [[9.567, 5.524, 0.0], [-9.567, 5.524, 0.0], [0.0, 0.0, 48.212]], "sites_fractional": [["Ga", 0.0003, 0.5005, 0.5822], ["Ga", 0.1691, 0.8339, 0.5833], ["Ga", 0.9929, 0.9895, 0.5823], ["Ga", 0.1632, 0.3295, 0.5825], ["Ga", 0.3313, 0.6673, 0.5801], ["Ga", 0.3355, 0.1724, 0.5842], ["Ga", 0.4963, 0.5081, 0.5836], ["Ga", 0.6613, 0.847, 0.5832], ["Ga", 0.4987, 0.999, 0.5731], ["Ga", 0.6721, 0.3318, 0.582], ["Ga", 0.8272, 0.661, 0.5837], ["Ga", 0.8337, 0.163, 0.5725], ["N", 0.1648, 0.6668, 0.5682], ["N", 0.3337, 0.0053, 0.5691], ["N", 0.1634, 0.1617, 0.5698], ["N", 0.3278, 0.4966, 0.5684], ["N", 0.496, 0.8326, 0.5659], ["N", 0.5043, 0.3394, 0.5705], ["N", 0.6648, 0.6756, 0.5706], ["N", 0.8332, 0.9971, 0.5668], ["N", 0.6668, 0.1651, 0.5665], ["N", 0.833, 0.4985, 0.5685], ["N", 0.9983, 0.8263, 0.5694], ["N", 0.9991, 0.3329, 0.5681], ["Ga", 0.1664, 0.6671, 0.5281], ["Ga", 0.3302, 0.0005, 0.5275], ["Ga", 0.1661, 0.1659, 0.5288], ["Ga", 0.3332, 0.4993, 0.5281], ["Ga", 0.5, 0.8312, 0.5261], ["Ga", 0.5003, 0.3346, 0.5291], ["Ga", 0.6666, 0.6675, 0.5293], ["Ga", 0.8335, 0.9968, 0.5266], ["Ga", 0.6666, 0.1684, 0.5255], ["Ga", 0.8338, 0.5008, 0.5283], ["Ga", 0.9994, 0.8314, 0.5288], ["Ga", 0.003, 0.3363, 0.527], ["N", 0.0, 0.5, 0.5148], ["N", 0.1667, 0.8333, 0.5148], ["N", 0.0, 0.0, 0.5148], ["N", 0.1667, 0.3333, 0.5148], ["N", 0.3333, 0.6667, 0.5148], ["N", 0.3333, 0.1667, 0.5148], ["N", 0.5, 0.5, 0.5148], ["N", 0.6667, 0.8333, 0.5148], ["N", 0.5, 0.0, 0.5148], ["N", 0.6667, 0.3333, 0.5148], ["N", 0.8333, 0.6667, 0.5148], ["N", 0.8333, 0.1667, 0.5148], ["Ga", 0.0, 0.5, 0.4742], ["Ga", 0.1667, 0.8333, 0.4742], ["Ga", 0.0, 0.0, 0.4742], ["Ga", 0.1667, 0.3333, 0.4742], ["Ga", 0.3333, 0.6667, 0.4742], ["Ga", 0.3333, 0.1667, 0.4742], ["Ga", 0.5, 0.5, 0.4742], ["Ga", 0.6667, 0.8333, 0.4742], ["Ga", 0.5, 0.0, 0.4742], ["Ga", 0.6667, 0.3333, 0.4742], ["Ga", 0.8333, 0.6667, 0.4742], ["Ga", 0.8333, 0.1667, 0.4742], ["N", 0.1667, 0.6667, 0.4609], ["N", 0.3333, 1.0, 0.4609], ["N", 0.1667, 0.1667, 0.4609], ["N", 0.3333, 0.5, 0.4609], ["N", 0.5, 0.8333, 0.4609], ["N", 0.5, 0.3333, 0.4609], ["N", 0.6667, 0.6667, 0.4609], ["N", 0.8333, 1.0, 0.4609], ["N", 0.6667, 0.1667, 0.4609], ["N", 0.8333, 0.5, 0.4609], ["N", 0.0, 0.8333, 0.4609], ["N", 1.0, 0.3333, 0.4609], ["Ga", 0.1667, 0.6667, 0.4203], ["Ga", 0.3333, 1.0, 0.4203], ["Ga", 0.1667, 0.1667, 0.4203], ["Ga", 0.3333, 0.5, 0.4203], ["Ga", 0.5, 0.8333, 0.4203], ["Ga", 0.5, 0.3333, 0.4203], ["Ga", 0.6667, 0.6667, 0.4203], ["Ga", 0.8333, 1.0, 0.4203], ["Ga", 0.6667, 0.1667, 0.4203], ["Ga", 0.8333, 0.5, 0.4203], ["Ga", 0.0, 0.8333, 0.4203], ["Ga", 1.0, 0.3333, 0.4203], ["N", 0.0, 0.5, 0.4071], ["N", 0.1667, 0.8333, 0.4071], ["N", 0.0, 0.0, 0.4071], ["N", 0.1667, 0.3333, 0.4071], ["N", 0.3333, 0.6667, 0.4071], ["N", 0.3333, 0.1667, 0.4071], ["N", 0.5, 0.5, 0.4071], ["N", 0.6667, 0.8333, 0.4071], ["N", 0.5, 0.0, 0.4071], ["N", 0.6667, 0.3333, 0.4071], ["N", 0.8333, 0.6667, 0.4071], ["N", 0.8333, 0.1667, 0.4071], ["Ga", 0.0, 0.5, 0.3665], ["Ga", 0.1667, 0.8333, 0.3665], ["Ga", 0.0, 0.0, 0.3665], ["Ga", 0.1667, 0.3333, 0.3665], ["Ga", 0.3333, 0.6667, 0.3665], ["Ga", 0.3333, 0.1667, 0.3665], ["Ga", 0.5, 0.5, 0.3665], ["Ga", 0.6667, 0.8333, 0.3665], ["Ga", 0.5, 0.0, 0.3665], ["Ga", 0.6667, 0.3333, 0.3665], ["Ga", 0.8333, 0.6667, 0.3665], ["Ga", 0.8333, 0.1667, 0.3665], ["N", 0.1667, 0.6667, 0.3532], ["N", 0.3333, 1.0, 0.3532], ["N", 0.1667, 0.1667, 0.3532], ["N", 0.3333, 0.5, 0.3532], ["N", 0.5, 0.8333, 0.3532], ["N", 0.5, 0.3333, 0.3532], ["N", 0.6667, 0.6667, 0.3532], ["N", 0.8333, 1.0, 0.3532], ["N", 0.6667, 0.1667, 0.3532], ["N", 0.8333, 0.5, 0.3532], ["N", 0.0, 0.8333, 0.3532], ["N", 1.0, 0.3333, 0.3532], ["H", 0.3333, 1.0, 0.332], ["H", 0.1667, 0.1667, 0.332], ["H", 0.3333, 0.5, 0.332], ["H", 0.5, 0.8333, 0.332], ["H", 0.6667, 0.6667, 0.332], ["H", 0.6667, 0.1667, 0.332], ["H", 0.8333, 0.5, 0.332], ["H", 0.0, 0.8333, 0.332], ["H", 1.0, 0.3333, 0.332], ["Ga", 0.0002, 0.4994, 0.9985], ["Ga", 0.1646, 0.8298, 0.0088], ["Ga", 0.0051, 0.9995, 0.9978], ["Ga", 0.1733, 0.3312, 0.9993], ["Ga", 0.3379, 0.6666, 0.999], ["Ga", 0.3326, 0.165, 0.9995], ["Ga", 0.5022, 0.506, 0.014], ["Ga", 0.664, 0.8343, 0.9956], ["Ga", 0.497, 0.9941, 0.9989], ["Ga", 0.6705, 0.3376, 0.9992], ["Ga", 0.8311, 0.6659, 0.0009], ["Ga", 0.8355, 0.1659, 0.9962], ["N", 0.1687, 0.6639, 0.0133], ["N", 0.3325, 0.9994, 0.0137], ["N", 0.1677, 0.1642, 0.0134], ["N", 0.3315, 0.5005, 0.0155], ["N", 0.5018, 0.8319, 0.0131], ["N", 0.5011, 0.3342, 0.0141], ["N", 0.6693, 0.6745, 0.0147], ["N", 0.8348, 0.9982, 0.0107], ["N", 0.6653, 0.1663, 0.0115], ["N", 0.8358, 0.5005, 0.0135], ["N", 0.9982, 0.8312, 0.0144], ["N", 0.0035, 0.3328, 0.0115], ["Ga", 0.1666, 0.6637, 0.0545], ["Ga", 0.3357, 0.0018, 0.0547], ["Ga", 0.1662, 0.1661, 0.0535], ["Ga", 0.3285, 0.4997, 0.0557], ["Ga", 0.5012, 0.8332, 0.0532], ["Ga", 0.5005, 0.3292, 0.0552], ["Ga", 0.6716, 0.673, 0.0554], ["Ga", 0.8334, 0.0003, 0.052], ["Ga", 0.6675, 0.1663, 0.0526], ["Ga", 0.8339, 0.4997, 0.0537], ["Ga", 0.9983, 0.8341, 0.0549], ["Ga", 0.9994, 0.3322, 0.0526], ["N", 0.0, 0.5, 0.0671], ["N", 0.1667, 0.8333, 0.0671], ["N", 0.0, 0.0, 0.0671], ["N", 0.1667, 0.3333, 0.0671], ["N", 0.3333, 0.6667, 0.0671], ["N", 0.3333, 0.1667, 0.0671], ["N", 0.5, 0.5, 0.0671], ["N", 0.6667, 0.8333, 0.0671], ["N", 0.5, 0.0, 0.0671], ["N", 0.6667, 0.3333, 0.0671], ["N", 0.8333, 0.6667, 0.0671], ["N", 0.8333, 0.1667, 0.0671], ["Ga", 0.0, 0.5, 0.1077], ["Ga", 0.1667, 0.8333, 0.1077], ["Ga", 0.0, 0.0, 0.1077], ["Ga", 0.1667, 0.3333, 0.1077], ["Ga", 0.3333, 0.6667, 0.1077], ["Ga", 0.3333, 0.1667, 0.1077], ["Ga", 0.5, 0.5, 0.1077], ["Ga", 0.6667, 0.8333, 0.1077], ["Ga", 0.5, 0.0, 0.1077], ["Ga", 0.6667, 0.3333, 0.1077], ["Ga", 0.8333, 0.6667, 0.1077], ["Ga", 0.8333, 0.1667, 0.1077], ["N", 0.1667, 0.6667, 0.121], ["N", 0.3333, 1.0, 0.121], ["N", 0.1667, 0.1667, 0.121], ["N", 0.3333, 0.5, 0.121], ["N", 0.5, 0.8333, 0.121], ["N", 0.5, 0.3333, 0.121], ["N", 0.6667, 0.6667, 0.121], ["N", 0.8333, 1.0, 0.121], ["N", 0.6667, 0.1667, 0.121], ["N", 0.8333, 0.5, 0.121], ["N", 0.0, 0.8333, 0.121], ["N", 1.0, 0.3333, 0.121], ["Ga", 0.1667, 0.6667, 0.1616], ["Ga", 0.3333, 1.0, 0.1616], ["Ga", 0.1667, 0.1667, 0.1616], ["Ga", 0.3333, 0.5, 0.1616], ["Ga", 0.5, 0.8333, 0.1616], ["Ga", 0.5, 0.3333, 0.1616], ["Ga", 0.6667, 0.6667, 0.1616], ["Ga", 0.8333, 1.0, 0.1616], ["Ga", 0.6667, 0.1667, 0.1616], ["Ga", 0.8333, 0.5, 0.1616], ["Ga", 0.0, 0.8333, 0.1616], ["Ga", 1.0, 0.3333, 0.1616], ["N", 0.0, 0.5, 0.1749], ["N", 0.1667, 0.8333, 0.1749], ["N", 0.0, 0.0, 0.1749], ["N", 0.1667, 0.3333, 0.1749], ["N", 0.3333, 0.6667, 0.1749], ["N", 0.3333, 0.1667, 0.1749], ["N", 0.5, 0.5, 0.1749], ["N", 0.6667, 0.8333, 0.1749], ["N", 0.5, 0.0, 0.1749], ["N", 0.6667, 0.3333, 0.1749], ["N", 0.8333, 0.6667, 0.1749], ["N", 0.8333, 0.1667, 0.1749], ["Ga", 0.0, 0.5, 0.2155], ["Ga", 0.1667, 0.8333, 0.2155], ["Ga", 0.0, 0.0, 0.2155], ["Ga", 0.1667, 0.3333, 0.2155], ["Ga", 0.3333, 0.6667, 0.2155], ["Ga", 0.3333, 0.1667, 0.2155], ["Ga", 0.5, 0.5, 0.2155], ["Ga", 0.6667, 0.8333, 0.2155], ["Ga", 0.5, 0.0, 0.2155], ["Ga", 0.6667, 0.3333, 0.2155], ["Ga", 0.8333, 0.6667, 0.2155], ["Ga", 0.8333, 0.1667, 0.2155], ["N", 0.1667, 0.6667, 0.2288], ["N", 0.3333, 1.0, 0.2288], ["N", 0.1667, 0.1667, 0.2288], ["N", 0.3333, 0.5, 0.2288], ["N", 0.5, 0.8333, 0.2288], ["N", 0.5, 0.3333, 0.2288], ["N", 0.6667, 0.6667, 0.2288], ["N", 0.8333, 1.0, 0.2288], ["N", 0.6667, 0.1667, 0.2288], ["N", 0.8333, 0.5, 0.2288], ["N", 0.0, 0.8333, 0.2288], ["N", 1.0, 0.3333, 0.2288], ["H", 0.3333, 1.0, 0.2499], ["H", 0.1667, 0.1667, 0.2499], ["H", 0.3333, 0.5, 0.2499], ["H", 0.5, 0.8333, 0.2499], ["H", 0.6667, 0.6667, 0.2499], ["H", 0.6667, 0.1667, 0.2499], ["H", 0.8333, 0.5, 0.2499], ["H", 0.0, 0.8333, 0.2499], ["H", 1.0, 0.3333, 0.2499], ["O", 0.6887, 0.1297, 0.6801], ["O", 0.0881, 0.4231, 0.7397], ["La", 0.4, 0.6953, 0.783], ["La", 0.4147, 0.8766, 0.6462], ["O", 0.8059, 0.0343, 0.7275], ["La", 0.2316, 0.9629, 0.9365], ["O", 0.8017, 0.6657, 0.9642], ["Y", 0.4204, 0.0651, 0.8721], ["O", 0.1297, 0.2083, 0.8482], ["O", 0.6536, 0.1235, 0.8633], ["O", 0.978, 0.1622, 0.6715], ["Y", 0.5884, 0.9316, 0.7071], ["O", 0.3881, 0.9138, 0.6944], ["O", 0.9589, 0.9626, 0.6195], ["O", 0.6788, 0.5953, 0.7374], ["O", 0.0318, 0.6396, 0.8625], ["O", 0.1977, 0.8405, 0.6208], ["O", 0.22, 0.6696, 0.6631], ["O", 0.8244, 0.1691, 0.9587], ["La", 0.3978, 0.3772, 0.82], ["O", 0.9635, 0.6252, 0.7933], ["O", 0.367, 0.4821, 0.859], ["O", 0.0083, 0.5166, 0.9605], ["O", 0.8252, 0.0068, 0.8298], ["O", 0.1041, 0.3336, 0.8982], ["La", 0.3372, 0.0895, 0.712], ["O", 0.0241, 0.7764, 0.9201], ["La", 0.1968, 0.2809, 0.7534], ["La", 0.4324, 0.0631, 0.7943], ["Y", 0.9422, 0.7789, 0.8775], ["O", 0.2315, 0.3535, 0.963], ["O", 0.9359, 0.3552, 0.8406], ["O", 0.4658, 0.9689, 0.9619], ["La", 0.9988, 0.4208, 0.7951], ["O", 0.4826, 0.5173, 0.6221], ["O", 0.0234, 0.864, 0.8339], ["O", 0.655, 0.9175, 0.6176], ["La", 0.7221, 0.7733, 0.6456], ["La", 0.8276, 0.5898, 0.7054], ["O", 0.559, 0.783, 0.6756], ["O", 0.4464, 0.9835, 0.9106], ["Y", 0.9778, 0.0084, 0.7012], ["Y", 0.2683, 0.2719, 0.8849], ["O", 0.9033, 0.8783, 0.7817], ["La", 0.2258, 0.6412, 0.7106], ["La", 0.9115, 0.1461, 0.8715], ["O", 0.4542, 0.7263, 0.7333], ["O", 0.7392, 0.6092, 0.8535], ["La", 0.6514, 0.1729, 0.9362], ["Y", 0.5731, 0.5978, 0.8825], ["La", 0.7534, 0.3828, 0.8602], ["Y", 0.8641, 0.5589, 0.9345], ["Y", 0.5905, 0.3769, 0.754], ["Y", 0.4574, 0.8003, 0.9288], ["La", 0.7669, 0.665, 0.8076], ["La", 0.5572, 0.378, 0.6417], ["La", 0.0602, 0.8204, 0.7601], ["O", 0.0637, 0.7189, 0.719], ["Y", 0.4985, 0.5646, 0.7092], ["O", 0.905, 0.4408, 0.6767], ["La", 0.8506, 0.2529, 0.6455], ["O", 0.6665, 0.365, 0.961], ["O", 0.7863, 0.3725, 0.9053], ["O", 0.5789, 0.7122, 0.8105], ["O", 0.4909, 0.1421, 0.7503], ["O", 0.6264, 0.5385, 0.6763], ["O", 0.3403, 0.1904, 0.6222], ["O", 0.2595, 0.1596, 0.7944], ["O", 0.9033, 0.9541, 0.8932], ["O", 0.3653, 0.1825, 0.962], ["O", 0.033, 0.9773, 0.9614], ["La", 0.0185, 0.6645, 0.6464], ["O", 0.802, 0.6254, 0.6214], ["O", 0.6507, 0.8245, 0.9572], ["O", 0.3354, 0.6437, 0.9619], ["O", 0.1279, 0.0385, 0.7354], ["O", 0.0047, 0.4871, 0.6198], ["O", 0.8833, 0.8094, 0.6805], ["O", 0.3, 0.4912, 0.6877], ["O", 0.1996, 0.5877, 0.8147], ["O", 0.7781, 0.3945, 0.7353], ["O", 0.259, 0.6362, 0.9087], ["Y", 0.0497, 0.0567, 0.8157], ["O", 0.4393, 0.4266, 0.9114], ["La", 0.1728, 0.5273, 0.867], ["Y", 0.2774, 0.5168, 0.6441], ["O", 0.3462, 0.4624, 0.7789], ["O", 0.4109, 0.337, 0.7255], ["O", 0.2575, 0.8494, 0.7809], ["O", 0.6797, 0.2892, 0.6187], ["La", 0.5888, 0.8972, 0.8444], ["La", 0.4746, 0.4195, 0.954], ["La", 0.8757, 0.2838, 0.7148], ["O", 0.4706, 0.2742, 0.8573], ["O", 0.3623, 0.9135, 0.8386], ["O", 0.2496, 0.0704, 0.8959], ["O", 0.3654, 0.6944, 0.6168], ["O", 0.1824, 0.0716, 0.679], ["La", 0.7803, 0.9922, 0.7778], ["O", 0.1439, 0.321, 0.6207], ["Y", 0.8445, 0.8507, 0.9358], ["O", 0.6095, 0.4107, 0.7985], ["Y", 0.1284, 0.1313, 0.6414], ["Y", 0.1403, 0.7552, 0.8252], ["Y", 0.1547, 0.4681, 0.9386], ["O", 0.5641, 0.9516, 0.7931], ["O", 0.9944, 0.1991, 0.7839], ["O", 0.5621, 0.786, 0.888], ["O", 0.7521, 0.651, 0.9094]]}, "structure_after_r2scan": {"lattice_angstrom": [[9.567, 5.524, 0.0], [-9.567, 5.524, 0.0], [0.0, 0.0, 48.212]], "sites_fractional": [["Ga", 0.0, 0.5005, 0.5831], ["Ga", 0.1699, 0.8345, 0.5837], ["Ga", 0.9934, 0.9901, 0.5826], ["Ga", 0.1643, 0.3307, 0.583], ["Ga", 0.3322, 0.668, 0.5808], ["Ga", 0.3359, 0.1729, 0.5846], ["Ga", 0.4974, 0.5086, 0.5841], ["Ga", 0.6623, 0.8491, 0.583], ["Ga", 0.5015, 0.9997, 0.5748], ["Ga", 0.6714, 0.3327, 0.5826], ["Ga", 0.8287, 0.6624, 0.5843], ["Ga", 0.8331, 0.1622, 0.574], ["N", 0.1653, 0.6669, 0.5685], ["N", 0.3357, 0.0058, 0.5693], ["N", 0.1641, 0.1626, 0.5698], ["N", 0.329, 0.4977, 0.5687], ["N", 0.496, 0.8329, 0.5659], ["N", 0.5044, 0.3401, 0.5704], ["N", 0.6659, 0.6768, 0.5708], ["N", 0.8345, 0.9982, 0.5667], ["N", 0.6678, 0.1666, 0.5668], ["N", 0.8331, 0.4991, 0.5688], ["N", 0.9993, 0.8272, 0.5695], ["N", 0.999, 0.3327, 0.5685], ["Ga", 0.1663, 0.667, 0.5286], ["Ga", 0.331, 0.0007, 0.5281], ["Ga", 0.1662, 0.166, 0.5292], ["Ga", 0.3332, 0.4994, 0.5285], ["Ga", 0.4997, 0.8315, 0.5265], ["Ga", 0.5004, 0.3348, 0.5294], ["Ga", 0.6668, 0.6678, 0.5296], ["Ga", 0.8338, 0.9976, 0.5268], ["Ga", 0.6666, 0.1683, 0.5261], ["Ga", 0.8338, 0.5009, 0.5287], ["Ga", 0.9995, 0.8315, 0.5291], ["Ga", 0.0026, 0.336, 0.5276], ["N", 0.0, 0.5, 0.5148], ["N", 0.1667, 0.8333, 0.5148], ["N", 0.0, 0.0, 0.5148], ["N", 0.1667, 0.3333, 0.5148], ["N", 0.3333, 0.6667, 0.5148], ["N", 0.3333, 0.1667, 0.5148], ["N", 0.5, 0.5, 0.5148], ["N", 0.6667, 0.8333, 0.5148], ["N", 0.5, 0.0, 0.5148], ["N", 0.6667, 0.3333, 0.5148], ["N", 0.8333, 0.6667, 0.5148], ["N", 0.8333, 0.1667, 0.5148], ["Ga", 0.0, 0.5, 0.4742], ["Ga", 0.1667, 0.8333, 0.4742], ["Ga", 0.0, 0.0, 0.4742], ["Ga", 0.1667, 0.3333, 0.4742], ["Ga", 0.3333, 0.6667, 0.4742], ["Ga", 0.3333, 0.1667, 0.4742], ["Ga", 0.5, 0.5, 0.4742], ["Ga", 0.6667, 0.8333, 0.4742], ["Ga", 0.5, 0.0, 0.4742], ["Ga", 0.6667, 0.3333, 0.4742], ["Ga", 0.8333, 0.6667, 0.4742], ["Ga", 0.8333, 0.1667, 0.4742], ["N", 0.1667, 0.6667, 0.4609], ["N", 0.3333, 1.0, 0.4609], ["N", 0.1667, 0.1667, 0.4609], ["N", 0.3333, 0.5, 0.4609], ["N", 0.5, 0.8333, 0.4609], ["N", 0.5, 0.3333, 0.4609], ["N", 0.6667, 0.6667, 0.4609], ["N", 0.8333, 1.0, 0.4609], ["N", 0.6667, 0.1667, 0.4609], ["N", 0.8333, 0.5, 0.4609], ["N", 0.0, 0.8333, 0.4609], ["N", 1.0, 0.3333, 0.4609], ["Ga", 0.1667, 0.6667, 0.4203], ["Ga", 0.3333, 1.0, 0.4203], ["Ga", 0.1667, 0.1667, 0.4203], ["Ga", 0.3333, 0.5, 0.4203], ["Ga", 0.5, 0.8333, 0.4203], ["Ga", 0.5, 0.3333, 0.4203], ["Ga", 0.6667, 0.6667, 0.4203], ["Ga", 0.8333, 1.0, 0.4203], ["Ga", 0.6667, 0.1667, 0.4203], ["Ga", 0.8333, 0.5, 0.4203], ["Ga", 0.0, 0.8333, 0.4203], ["Ga", 1.0, 0.3333, 0.4203], ["N", 0.0, 0.5, 0.4071], ["N", 0.1667, 0.8333, 0.4071], ["N", 0.0, 0.0, 0.4071], ["N", 0.1667, 0.3333, 0.4071], ["N", 0.3333, 0.6667, 0.4071], ["N", 0.3333, 0.1667, 0.4071], ["N", 0.5, 0.5, 0.4071], ["N", 0.6667, 0.8333, 0.4071], ["N", 0.5, 0.0, 0.4071], ["N", 0.6667, 0.3333, 0.4071], ["N", 0.8333, 0.6667, 0.4071], ["N", 0.8333, 0.1667, 0.4071], ["Ga", 0.0, 0.5, 0.3665], ["Ga", 0.1667, 0.8333, 0.3665], ["Ga", 0.0, 0.0, 0.3665], ["Ga", 0.1667, 0.3333, 0.3665], ["Ga", 0.3333, 0.6667, 0.3665], ["Ga", 0.3333, 0.1667, 0.3665], ["Ga", 0.5, 0.5, 0.3665], ["Ga", 0.6667, 0.8333, 0.3665], ["Ga", 0.5, 0.0, 0.3665], ["Ga", 0.6667, 0.3333, 0.3665], ["Ga", 0.8333, 0.6667, 0.3665], ["Ga", 0.8333, 0.1667, 0.3665], ["N", 0.1667, 0.6667, 0.3532], ["N", 0.3333, 1.0, 0.3532], ["N", 0.1667, 0.1667, 0.3532], ["N", 0.3333, 0.5, 0.3532], ["N", 0.5, 0.8333, 0.3532], ["N", 0.5, 0.3333, 0.3532], ["N", 0.6667, 0.6667, 0.3532], ["N", 0.8333, 1.0, 0.3532], ["N", 0.6667, 0.1667, 0.3532], ["N", 0.8333, 0.5, 0.3532], ["N", 0.0, 0.8333, 0.3532], ["N", 1.0, 0.3333, 0.3532], ["H", 0.3333, 1.0, 0.332], ["H", 0.1667, 0.1667, 0.332], ["H", 0.3333, 0.5, 0.332], ["H", 0.5, 0.8333, 0.332], ["H", 0.6667, 0.6667, 0.332], ["H", 0.6667, 0.1667, 0.332], ["H", 0.8333, 0.5, 0.332], ["H", 0.0, 0.8333, 0.332], ["H", 1.0, 0.3333, 0.332], ["Ga", 0.9997, 0.4986, 0.9981], ["Ga", 0.1648, 0.8306, 0.0081], ["Ga", 0.0041, 0.9991, 0.9976], ["Ga", 0.1725, 0.3309, 0.9991], ["Ga", 0.3377, 0.667, 0.9985], ["Ga", 0.3323, 0.1653, 0.9991], ["Ga", 0.5013, 0.5054, 0.013], ["Ga", 0.6636, 0.8343, 0.9955], ["Ga", 0.4968, 0.9942, 0.9985], ["Ga", 0.6701, 0.3367, 0.9989], ["Ga", 0.8308, 0.665, 0.0007], ["Ga", 0.834, 0.1655, 0.9963], ["N", 0.1685, 0.6643, 0.0131], ["N", 0.3326, 0.0, 0.0137], ["N", 0.1675, 0.1639, 0.0134], ["N", 0.3313, 0.5008, 0.0153], ["N", 0.5013, 0.8319, 0.0131], ["N", 0.501, 0.3345, 0.0139], ["N", 0.6686, 0.6737, 0.0145], ["N", 0.8343, 0.9982, 0.011], ["N", 0.6649, 0.1662, 0.0119], ["N", 0.8357, 0.4998, 0.0135], ["N", 0.9978, 0.8307, 0.0144], ["N", 0.0031, 0.3325, 0.0116], ["Ga", 0.1666, 0.6639, 0.054], ["Ga", 0.3356, 0.0017, 0.0543], ["Ga", 0.1661, 0.166, 0.0532], ["Ga", 0.3286, 0.4999, 0.0553], ["Ga", 0.5011, 0.8332, 0.0529], ["Ga", 0.5005, 0.3294, 0.0547], ["Ga", 0.6712, 0.6728, 0.0549], ["Ga", 0.8333, 0.0002, 0.0518], ["Ga", 0.6672, 0.1662, 0.0524], ["Ga", 0.8339, 0.4995, 0.0534], ["Ga", 0.9983, 0.834, 0.0546], ["Ga", 0.9993, 0.3322, 0.0523], ["N", 0.0, 0.5, 0.0671], ["N", 0.1667, 0.8333, 0.0671], ["N", 0.0, 0.0, 0.0671], ["N", 0.1667, 0.3333, 0.0671], ["N", 0.3333, 0.6667, 0.0671], ["N", 0.3333, 0.1667, 0.0671], ["N", 0.5, 0.5, 0.0671], ["N", 0.6667, 0.8333, 0.0671], ["N", 0.5, 0.0, 0.0671], ["N", 0.6667, 0.3333, 0.0671], ["N", 0.8333, 0.6667, 0.0671], ["N", 0.8333, 0.1667, 0.0671], ["Ga", 0.0, 0.5, 0.1077], ["Ga", 0.1667, 0.8333, 0.1077], ["Ga", 0.0, 0.0, 0.1077], ["Ga", 0.1667, 0.3333, 0.1077], ["Ga", 0.3333, 0.6667, 0.1077], ["Ga", 0.3333, 0.1667, 0.1077], ["Ga", 0.5, 0.5, 0.1077], ["Ga", 0.6667, 0.8333, 0.1077], ["Ga", 0.5, 0.0, 0.1077], ["Ga", 0.6667, 0.3333, 0.1077], ["Ga", 0.8333, 0.6667, 0.1077], ["Ga", 0.8333, 0.1667, 0.1077], ["N", 0.1667, 0.6667, 0.121], ["N", 0.3333, 1.0, 0.121], ["N", 0.1667, 0.1667, 0.121], ["N", 0.3333, 0.5, 0.121], ["N", 0.5, 0.8333, 0.121], ["N", 0.5, 0.3333, 0.121], ["N", 0.6667, 0.6667, 0.121], ["N", 0.8333, 1.0, 0.121], ["N", 0.6667, 0.1667, 0.121], ["N", 0.8333, 0.5, 0.121], ["N", 0.0, 0.8333, 0.121], ["N", 1.0, 0.3333, 0.121], ["Ga", 0.1667, 0.6667, 0.1616], ["Ga", 0.3333, 1.0, 0.1616], ["Ga", 0.1667, 0.1667, 0.1616], ["Ga", 0.3333, 0.5, 0.1616], ["Ga", 0.5, 0.8333, 0.1616], ["Ga", 0.5, 0.3333, 0.1616], ["Ga", 0.6667, 0.6667, 0.1616], ["Ga", 0.8333, 1.0, 0.1616], ["Ga", 0.6667, 0.1667, 0.1616], ["Ga", 0.8333, 0.5, 0.1616], ["Ga", 0.0, 0.8333, 0.1616], ["Ga", 1.0, 0.3333, 0.1616], ["N", 0.0, 0.5, 0.1749], ["N", 0.1667, 0.8333, 0.1749], ["N", 0.0, 0.0, 0.1749], ["N", 0.1667, 0.3333, 0.1749], ["N", 0.3333, 0.6667, 0.1749], ["N", 0.3333, 0.1667, 0.1749], ["N", 0.5, 0.5, 0.1749], ["N", 0.6667, 0.8333, 0.1749], ["N", 0.5, 0.0, 0.1749], ["N", 0.6667, 0.3333, 0.1749], ["N", 0.8333, 0.6667, 0.1749], ["N", 0.8333, 0.1667, 0.1749], ["Ga", 0.0, 0.5, 0.2155], ["Ga", 0.1667, 0.8333, 0.2155], ["Ga", 0.0, 0.0, 0.2155], ["Ga", 0.1667, 0.3333, 0.2155], ["Ga", 0.3333, 0.6667, 0.2155], ["Ga", 0.3333, 0.1667, 0.2155], ["Ga", 0.5, 0.5, 0.2155], ["Ga", 0.6667, 0.8333, 0.2155], ["Ga", 0.5, 0.0, 0.2155], ["Ga", 0.6667, 0.3333, 0.2155], ["Ga", 0.8333, 0.6667, 0.2155], ["Ga", 0.8333, 0.1667, 0.2155], ["N", 0.1667, 0.6667, 0.2288], ["N", 0.3333, 1.0, 0.2288], ["N", 0.1667, 0.1667, 0.2288], ["N", 0.3333, 0.5, 0.2288], ["N", 0.5, 0.8333, 0.2288], ["N", 0.5, 0.3333, 0.2288], ["N", 0.6667, 0.6667, 0.2288], ["N", 0.8333, 1.0, 0.2288], ["N", 0.6667, 0.1667, 0.2288], ["N", 0.8333, 0.5, 0.2288], ["N", 0.0, 0.8333, 0.2288], ["N", 1.0, 0.3333, 0.2288], ["H", 0.3333, 1.0, 0.2499], ["H", 0.1667, 0.1667, 0.2499], ["H", 0.3333, 0.5, 0.2499], ["H", 0.5, 0.8333, 0.2499], ["H", 0.6667, 0.6667, 0.2499], ["H", 0.6667, 0.1667, 0.2499], ["H", 0.8333, 0.5, 0.2499], ["H", 0.0, 0.8333, 0.2499], ["H", 1.0, 0.3333, 0.2499], ["O", 0.683, 0.1306, 0.6799], ["O", 0.095, 0.4317, 0.7418], ["La", 0.3989, 0.6886, 0.7831], ["La", 0.4196, 0.88, 0.6471], ["O", 0.8077, 0.039, 0.7268], ["La", 0.2278, 0.9644, 0.9356], ["O", 0.7995, 0.6613, 0.9644], ["Y", 0.4188, 0.0625, 0.8717], ["O", 0.1217, 0.2015, 0.8486], ["O", 0.6499, 0.1199, 0.8641], ["O", 0.9766, 0.1631, 0.6715], ["Y", 0.5894, 0.9345, 0.7074], ["O", 0.388, 0.9129, 0.6953], ["O", 0.9578, 0.9653, 0.6196], ["O", 0.6799, 0.5897, 0.7386], ["O", 0.0366, 0.6444, 0.8627], ["O", 0.1973, 0.8428, 0.621], ["O", 0.2215, 0.67, 0.6634], ["O", 0.8206, 0.1685, 0.9591], ["La", 0.4023, 0.3759, 0.8199], ["O", 0.9592, 0.6249, 0.7935], ["O", 0.3623, 0.4751, 0.859], ["O", 0.0072, 0.5139, 0.9603], ["O", 0.8208, 0.003, 0.8294], ["O", 0.0979, 0.3283, 0.8985], ["La", 0.3334, 0.0849, 0.713], ["O", 0.0176, 0.7753, 0.9202], ["La", 0.1967, 0.2778, 0.7545], ["La", 0.4276, 0.058, 0.7944], ["Y", 0.9379, 0.7746, 0.877], ["O", 0.2305, 0.3526, 0.9633], ["O", 0.9326, 0.3545, 0.8403], ["O", 0.4646, 0.9677, 0.9619], ["La", 0.9915, 0.4208, 0.794], ["O", 0.4874, 0.5196, 0.6223], ["O", 0.0184, 0.8606, 0.8338], ["O", 0.6587, 0.931, 0.6163], ["La", 0.7182, 0.7714, 0.646], ["La", 0.824, 0.5849, 0.7056], ["O", 0.5563, 0.7958, 0.6733], ["O", 0.4409, 0.9782, 0.9103], ["Y", 0.9765, 0.0083, 0.7011], ["Y", 0.2598, 0.2695, 0.8848], ["O", 0.8981, 0.8758, 0.7816], ["La", 0.2301, 0.6475, 0.7111], ["La", 0.9042, 0.1418, 0.8712], ["O", 0.46, 0.728, 0.733], ["O", 0.7368, 0.6053, 0.8537], ["La", 0.6493, 0.1697, 0.935], ["Y", 0.5694, 0.5949, 0.8818], ["La", 0.7453, 0.3774, 0.859], ["Y", 0.8608, 0.5551, 0.9339], ["Y", 0.5926, 0.3717, 0.7549], ["Y", 0.4528, 0.7961, 0.9278], ["La", 0.7654, 0.6631, 0.8077], ["La", 0.5511, 0.3747, 0.6432], ["La", 0.0523, 0.8164, 0.7595], ["O", 0.0617, 0.7207, 0.7172], ["Y", 0.4939, 0.5543, 0.712], ["O", 0.9011, 0.4391, 0.6778], ["La", 0.8435, 0.2498, 0.6466], ["O", 0.6666, 0.3617, 0.961], ["O", 0.7783, 0.3705, 0.9051], ["O", 0.5706, 0.7027, 0.8126], ["O", 0.4931, 0.1392, 0.7503], ["O", 0.6205, 0.538, 0.6774], ["O", 0.3388, 0.1913, 0.6223], ["O", 0.2577, 0.1602, 0.7947], ["O", 0.9004, 0.9497, 0.8933], ["O", 0.3645, 0.1816, 0.9619], ["O", 0.0299, 0.9743, 0.9616], ["La", 0.0209, 0.6679, 0.6474], ["O", 0.807, 0.6308, 0.6219], ["O", 0.6502, 0.8225, 0.9575], ["O", 0.335, 0.6418, 0.9617], ["O", 0.123, 0.0381, 0.7355], ["O", 0.0035, 0.4885, 0.6205], ["O", 0.8746, 0.8085, 0.6809], ["O", 0.3018, 0.4924, 0.6885], ["O", 0.196, 0.5847, 0.8138], ["O", 0.7843, 0.3941, 0.7372], ["O", 0.2579, 0.63, 0.908], ["Y", 0.045, 0.0536, 0.8156], ["O", 0.4323, 0.4253, 0.9109], ["La", 0.166, 0.5208, 0.8658], ["Y", 0.2798, 0.5195, 0.6452], ["O", 0.3645, 0.4633, 0.7767], ["O", 0.4133, 0.3305, 0.7254], ["O", 0.2494, 0.8483, 0.7804], ["O", 0.6729, 0.2882, 0.6192], ["La", 0.5833, 0.8914, 0.8438], ["La", 0.4772, 0.4211, 0.9527], ["La", 0.8847, 0.2885, 0.716], ["O", 0.4746, 0.2721, 0.8567], ["O", 0.3597, 0.9111, 0.8382], ["O", 0.2511, 0.0728, 0.8955], ["O", 0.37, 0.6959, 0.6172], ["O", 0.18, 0.0725, 0.6792], ["La", 0.7782, 0.9928, 0.7773], ["O", 0.1492, 0.3253, 0.621], ["Y", 0.8417, 0.8461, 0.9352], ["O", 0.6136, 0.4022, 0.7995], ["Y", 0.1267, 0.1328, 0.6419], ["Y", 0.1371, 0.7541, 0.8246], ["Y", 0.1533, 0.4642, 0.9379], ["O", 0.5601, 0.9445, 0.7932], ["O", 0.9919, 0.1974, 0.7838], ["O", 0.5612, 0.7835, 0.8883], ["O", 0.7438, 0.6435, 0.91]]}, "definitions": "The barrier for holes is the channel's valence edge less the insulator's, and that for electrons is the insulator's conduction edge less the channel's. By our own rule, the glass's valence edge passes over one filled level for every 20 anions, which in oxides usually puts it 0.2 to 0.7 eV under the highest, and with nitrogen can put it further. Its conduction edge passes over up to as many empty levels that are spread over fewer than ten atoms.", "run_times": ["r²SCAN and HSE06 on the channel's crystal (4 atoms): 11 s on 16 vCPUs (Intel Xeon).", "melt, quench and vibrations of the glass with PET-MAD, 6 runs (95 atoms): 1,026 to 1,241 s each on 4 vCPUs (AMD EPYC, Intel Xeon).", "r²SCAN relaxation of the glass in the DFT code, 6 runs (95 atoms): 117 to 526 s each on 16 vCPUs (AMD EPYC).", "levels of the glass in the DFT code, once with HSE06 and twice with dielectric-dependent PBE0, 6 runs (95 atoms): 269 to 451 s each on 16 vCPUs (AMD EPYC).", "melt and quench of the insulator on the channel with PET-MAD, 10 runs (277 atoms): 645 to 2,089 s each on 16 vCPUs (AMD EPYC, Intel Xeon).", "r²SCAN relaxation of the stack in the DFT code, 10 runs (367 atoms): 422 to 1,436 s each on 16 vCPUs (AMD EPYC, Intel Xeon)."]}